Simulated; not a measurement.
{"formula": "BiInTaO6", "space_group": "P4_2nm", "property": "plasma frequency and Fermi velocity", "method": {"name": "r²SCAN", "program": "The DFT code and BoltzTraP2 26.3.1", "known_error": "In our tests on 28 metals, its plasma frequencies missed the measured ones by 13% in the median and were mostly too high, most of all in the magnets Fe and FeSn, at 1.7 and 2.6 times the measured."}, "notes": ["BoltzTraP2 interpolated the bands from 228 irreducible k-points. The sums over the Fermi surface are at 300 K, without spin–orbit coupling. The plasma frequency is Drude's, unscreened. All electrons are taken to have one mean free path λ, which isn't calculated. Correlations that make electrons heavier are left out."], "caution": "The crystal's structure or ground state is in some doubt; see the notes after the results.", "structure": {"cell": {"a": 4.886, "c": 9.988}, "sites": [["Bi", "2a", 0, 0, 0], ["In", "2a", 0, 0, 0.3275], ["Ta", "2a", 0, 0, 0.667], ["O", "4c", 0.1814, 0.1814, 0.5045], ["O", "4c", 0.1923, 0.1923, 0.8088], ["O", "4c", 0.2103, 0.2103, 0.1648]], "relaxed_in": "r²SCAN", "starting_structure": "a calculated one from the Alexandria database"}, "values": {"plasma_frequency_eV": 2.29, "rms_fermi_velocity_1e5_m_per_s": 3.78, "resistivity_times_mean_free_path_1e-16_ohm_m2": 35.8, "lowest_plasma_frequency_eV": 0.78, "highest_plasma_frequency_eV": 2.76, "resistivity_times_mean_free_path_along_best_axis_1e-16_ohm_m2": 24.9, "resistivity_times_mean_free_path_along_worst_axis_1e-16_ohm_m2": 290}, "ground_state": {"method": "r²SCAN", "program": "dft", "energy_above_hull_meV_per_atom": 99, "magnetic_order": "none"}, "notes_on_the_results": {"notes": ["The plasma frequency is 2.76 eV in the ab plane and 0.78 along c, with a root mean square of 2.29. On their own k-mesh, these sums have 0.19 states per eV and atom at the Fermi level.", "The resistivity times λ is 24.9 × 10⁻¹⁶ Ω m² in the ab plane and 290 along c, with a harmonic mean of 35.8.", "The remaining notes are on the crystal's structure and ground state.", "By the formula's charges, its Bi has a partly filled s shell, so in the real crystal those ions may split into two valences and open a gap. In our tests BaBiO₃, SrBiO₃ and BiO₂ were metals with one Bi site, but had gaps in lower forms with two."]}, "run_times": {"this_property": ["r²SCAN single point with band energies, 5 runs (18 atoms, 192 k-points): from 12 s (bands at 105 k-points) to 39 s (bands at 320 k-points) on 16 vCPUs (AMD EPYC), summing to 2.2 min.", "BoltzTraP2, band interpolation and Boltzmann transport, 3 runs (18 atoms, 2 bands): from 2 s (40 irreducible k-points) to 2 s (228 irreducible k-points) on 4 vCPUs (Intel Xeon), summing to 6 s.", "Together these used 36 vCPU-minutes."]}}